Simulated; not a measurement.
{"formula": "Pb2(BO3)F", "space_group": "P6_3/m", "property": "dielectric response", "method": {"name": "r²SCAN perturbation theory, at 0 K", "program": "dft", "known_error": "In our tests of r²SCAN on salts of Pb or Bi, without spin–orbit coupling, the static permittivity was typically 17% from the measured one and up to 68% (12 crystals), and no electronic permittivity under 10 was compared with a measurement."}, "notes": ["The indices and the reflectance, at normal incidence, hold well below the gap and above the vibrations, and the polarisability is by Clausius and Mossotti's relation. A single permittivity is a mean over directions, and the single index and the reflectance follow from the mean electronic permittivity. The principal indices are listed lowest first, and the birefringence is their spread.", "Tensors have x along a and y in the plane of a and b, and a Born tensor is that of the atom at its site's listed position, with a row for each direction of the field. An element's sites are numbered in the structure's order.", "The listed frequencies are harmonic, at Γ and transverse, with each degenerate set given once. Stability away from Γ wasn't calculated.", "The remaining notes are on the crystal's structure and ground state.", "The gap in r²SCAN is typically 20 to 30% too narrow, by our tests.", "With spin–orbit coupling a gap in r²SCAN is usually too narrow, so it needn't be nearer the real one than the gap without."], "caution": "The crystal's structure or ground state is in some doubt; see the notes after the results.", "structure": {"cell": {"a": 7.292, "c": 14.668}, "sites": [["Pb", "12i", 0.0118, 0.3252, 0.1065], ["B", "6h", 0.0071, 0.6414, 0.25], ["O", "6h", 0.0014, 0.4489, 0.25], ["O", "12i", 0.0072, 0.7318, 0.1674], ["F", "2b", 0, 0, 0], ["F", "4f", "1/3", "2/3", 0.0705]], "relaxed_in": "r²SCAN", "starting_structure": "a measured one from the Crystallography Open Database"}, "values": {"static_permittivity": 18.5, "electronic_permittivity": 3.95, "ionic_permittivity": 14.6, "refractive_index": 1.99, "principal_refractive_indices": [1.947, 1.947, 2.063], "birefringence": 0.116, "reflectance_below_the_gap": 0.109, "electronic_polarisability_Å3_per_formula_unit": 13.3, "static_permittivity_tensor": [[18.2, 0, 0], [0, 18.2, 0], [0, 0, 19.1]], "electronic_permittivity_tensor": [[3.79, 0, 0], [0, 3.79, 0], [0, 0, 4.26]], "born_charges_e": [{"site": "Pb", "mean": 3.05, "tensor": [[2.74, 0.27, -0.06], [0.28, 3.44, -0.01], [-0.17, 0.17, 2.96]]}, {"site": "B", "mean": 2.21, "tensor": [[0.96, -1.41, 0], [-1.45, 2.68, 0], [0, 0, 3.0]]}, {"site": "O1", "mean": -2.16, "tensor": [[-1.14, 0.95, 0], [0.95, -2.31, 0], [0, 0, -3.03]]}, {"site": "O2", "mean": -2.19, "tensor": [[-2.23, -0.22, -0.32], [-0.16, -2.0, 0.79], [-0.4, 0.83, -2.34]]}, {"site": "F1", "mean": -1.82, "tensor": [[-1.81, -0.06, 0], [0.06, -1.81, 0], [0, 0, -1.84]]}, {"site": "F2", "mean": -1.75, "tensor": [[-2.18, 0.11, 0], [-0.11, -2.18, 0], [0, 0, -0.9]]}], "infrared_active_frequencies_cm-1": [57, 82, 92, 93, 95, 127, 135, 146, 172, 185, 224, 307, 347, 350, 528, 629, 732, 922, 1219, 1276], "permittivity_that_each_adds": [2.51, 0.11, 0.0, 2.08, 0.05, 1.68, 4.25, 1.23, 0.92, 0.0, 0.54, 0.36, 0.16, 0.25, 0.0, 0.04, 0.07, 0.0, 0.18, 0.15], "other_optical_frequencies_cm-1": [24, 38, 42, 43, 56, 62, 63, 66, 75, 75, 82, 84, 86, 86, 91, 93, 95, 104, 106, 115, 130, 140, 142, 143, 146, 155, 158, 171, 179, 186, 192, 193, 196, 198, 223, 281, 285, 306, 310, 324, 351, 381, 388, 389, 528, 555, 555, 636, 638, 640, 732, 737, 737, 917, 918, 922, 1196, 1196, 1215, 1224, 1224, 1344], "highest_polar_longitudinal_frequency_cm-1": 1343}, "ground_state": {"method": "r²SCAN", "program": "dft", "energy_above_hull_meV_per_atom": 0, "magnetic_order": "none"}, "notes_on_the_results": {"notes": ["Of the 14.6 that the ions add to the mean permittivity, 4.25 comes from the vibration at 135 cm⁻¹ (kinetic energy 60% F, 27% O and 10% Pb), 2.51 from that at 57 cm⁻¹ (75% Pb and 19% F) and 2.08 from that at 93 cm⁻¹ (82% Pb and 12% O). The polar vibrations' mean frequency, weighted by what each adds and taken over inverse squares, is 99 cm⁻¹.", "The lowest optical vibration's kinetic energy is 87% Pb, and the highest one's 72% B and 28% O.", "The structure's symmetry forbids piezoelectricity.", "The remaining notes are on the crystal's structure and ground state.", "The ground state's band edges weren't searched for again with spin–orbit coupling, so its gap with that may be too wide."]}, "run_times": {"this_property": ["r²SCAN DFPT Γ-point phonons, permittivity and Born charges with their ground state (42 atoms, 32 k-points, further k-points of its own for the field's response): 4.5 min on 16 vCPUs (Intel Xeon)."]}}